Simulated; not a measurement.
{"formula": "Ag2MgSnS4", "space_group": "P-42m", "property": "point defect", "of": {"defect": "Mg on Ag's site"}, "method": {"name": "HSE06 supercell at one k-point, with the atoms held where r²SCAN left them after a search in PBEsol, and corrected for its size", "program": "VASP 6.6.1, with our DFT code for the band gap and the permittivities, and pydefect 0.10.1 for the correction"}, "notes": ["Charges from +1 to −1 were calculated, in a supercell of 48 atoms whose images lie 10.0 Å apart. There, at one mean-value k-point, away from Γ, VASP relaxed eleven defect structures with PBEsol, and then, with r²SCAN, the best at each charge that the defect held. A relaxation stops, often at its first step in the second functional, once it is predicted to gain under 4 meV more in the first or 8 meV in the second, and that gain is counted. One that runs out of steps may have up to 50 meV left. The size correction (after Kumagai and Oba) uses a static permittivity of 8.3 to 8.6 by axis.", "Only the nearest neighbours are listed, so longer bonds may be left out.", "A shallow level's depth isn't the hybrid's own, since the model takes its mass and permittivity from the study in r²SCAN.", "The remaining notes are on the crystal's structure and ground state.", "r²SCAN puts Cu's and Ag's filled d levels too high, so such a compound's gap is typically 0.6 to 1.1 eV too narrow, and can close."], "caution": "Some of these results are doubtful; see the notes after them.", "values": {"host_band_gap_eV": 1.59, "stable_charges": [1, 0], "further_charges_may_be_stable": true, "transition_levels": [{"charges": "+1/0", "above_valence_band_eV": 1.55, "below_conduction_band_eV": 0.04, "kind": "shallow donor"}]}, "structure": {"cell": {"a": 5.65, "c": 5.98}, "sites": [["Ag", "2e", 0.5, 0, 0], ["Mg", "1b", 0.5, 0.5, 0.5], ["Sn", "1c", 0, 0, 0.5], ["S", "4n", 0.2471, 0.2471, 0.2653]], "relaxed_in": "r²SCAN", "starting_structure": "a calculated one, made by putting other elements into a structure from the Materials Project or the Crystallography Open Database and relaxing it with the learned potential PET-OMat"}, "ground_state": {"method": "r²SCAN", "program": "our DFT code", "energy_above_hull_meV_per_atom": 22, "magnetic_order": "none"}, "notes_on_the_results": {"notes": ["VASP then ran HSE06 on two of the defect's structures and on the perfect cell, with the atoms held. Those are the states that were stable in r²SCAN or might become so, and the hybrid hasn't tested any other charge. The valence-band top is the perfect cell's highest level, moved by r²SCAN's step from its k-point to the true top, and the gap of 1.6 eV is HSE06's by our DFT code. These values leave out spin–orbit coupling, which narrows the ground state's gap by 0.02 eV.", "As the Fermi level rises through the gap, the defect's charge goes from +1 to 0. (+1/0) is shallow: no deeper state of its electron was found, and a hydrogen-like model with a calculated band mass of 0.22 free-electron masses binds it by roughly 0.042 eV. No negative state was found to be stable in the gap (but no starting structure put a second electron into the first one's distortion).", "Counting from the valence-band top, the study from r²SCAN's energies, in the same gap, has (+1/0) at 1.48 eV. That study's energy at a charge of 0 isn't plain r²SCAN's, whose self-interaction tends to spread a carrier. The trapped electron's energy is taken from its orbital, as calculated in the same structure without that carrier. Not all of that study's levels are settled.", "At a charge of +1, it has 4 S at 2.46 Å, where Ag had 4 S at 2.55 Å.", "At a charge of −1 the extra electrons spread widely from each of the search's usual starting structures that settled in PBEsol, whose conduction band lies too low. So four distorted starting structures were relaxed again at a k-point where that band lies 0.18 eV higher. None gave a settled structure with those electrons localised in the gap. A DX centre isn't ruled out.", "The remaining notes are on the crystal's structure and ground state.", "Another structure of this formula, one from Alexandria in space group I-4, lies 17 meV per atom below the crystal."], "on_the_method": {"known_error": "This sort of defect wasn't checked systematically, but donors' levels deeper than 0.1 eV were 0.3 eV from measured ones on average, and anion vacancies' 0.5 eV."}}, "run_times": {"this_property": ["Our DFT code, r²SCAN single point (8 atoms, 48 k-points): 9 s on 4 vCPUs (Intel Xeon).", "Our DFT code, HSE06 single point with band energies (8 atoms, 5×5×5 k-mesh, bands at 3 k-points): 49 s on 16 vCPUs (AMD EPYC).", "Our DFT code, r²SCAN single point with band energies (8 atoms, 5×5×5 k-mesh, bands at 4 k-points): 13 s on 4 vCPUs (Intel Xeon).", "Our DFT code, r²SCAN DFPT Γ-point phonons, permittivity and Born charges with their ground state (8 atoms, 128 k-points, further k-points of its own for the field's response): 35 s on 16 vCPUs (AMD EPYC).", "pydefect, finite-size charge corrections, 16 runs: 2 to 3 s each on 4 vCPUs, summing to 40 s.", "Its runs, timed or not, include those on the perfect crystal, and the semilocal search for the defect's structures."]}}